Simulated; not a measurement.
{"formula": "Y2VO5", "space_group": "C2/c", "property": "electronic permittivity and Born charges", "method": {"name": "HSE06 perturbation theory, with the ions held, on the structure from r²SCAN+U (U = 1 eV on V), in its magnetic order", "program": "dft", "known_error": "In our tests of HSE06 on 15 magnetic insulators, beside four in which it gave no value or didn't finish, the electronic permittivity was typically 6% from the measured one, and no crystal's mean error was much over 10%, except in two compounds of Eu, whose values were 20 and 51% too high."}, "notes": ["The indices and the reflectance, at normal incidence, hold well below the gap and above the vibrations, and the polarisability is by Clausius and Mossotti's relation. A single permittivity is a mean over directions, and the single index and the reflectance follow from the mean electronic permittivity. The principal indices are listed lowest first, and the birefringence is their spread.", "Tensors have x along a and y in the plane of a and b, and a Born tensor is that of the atom at its site's listed position, with a row for each direction of the field. An element's sites are numbered in the structure's order.", "The structure's stability wasn't tested in HSE06.", "The remaining notes are on the crystal's structure and ground state.", "r²SCAN+U can choose the wrong magnetic order, or give one to a crystal that really has none.", "A U can give moments to a compound with one d electron that really has none, as it does the metal SrVO₃, and VO₂, whose ions really pair."], "caution": "Some of these results are doubtful; see the notes after them.", "values": {"electronic_permittivity": 3.79, "refractive_index": 1.95, "principal_refractive_indices": [1.918, 1.926, 1.995], "birefringence": 0.077, "reflectance_below_the_gap": 0.103, "electronic_polarisability_Å3_per_formula_unit": 12.9, "electronic_permittivity_tensor": [[3.88, 0, 0.13], [0, 3.68, 0], [0.13, 0, 3.81]], "born_charges_e": [{"site": "Y1", "mean": 3.9, "tensor": [[3.82, -0.15, 0.29], [0, 3.54, -0.4], [-0.2, -0.08, 4.33]]}, {"site": "Y2", "mean": 3.95, "tensor": [[4.09, 0.35, -0.25], [0.31, 4.1, 0.16], [0.34, -0.1, 3.67]]}, {"site": "V", "mean": 3.98, "tensor": [[4.44, 0.08, 0.53], [-0.08, 3.45, 0.22], [0.52, 0.13, 4.04]]}, {"site": "O1", "mean": -2.53, "tensor": [[-3.08, 0.24, 0.4], [0.29, -2.17, -0.15], [0.41, 0.12, -2.34]]}, {"site": "O2", "mean": -2.25, "tensor": [[-1.54, -0.12, -0.82], [-0.04, -2.21, 0.61], [-0.88, 0.64, -3.01]]}, {"site": "O3", "mean": -2.33, "tensor": [[-2.29, -0.86, 0.09], [-0.81, -2.83, 0.1], [0.13, 0.12, -1.88]]}, {"site": "O4", "mean": -2.41, "tensor": [[-4.06, 0.54, -0.2], [0.61, -1.32, 0.17], [-0.16, 0.06, -1.86]]}, {"site": "O5", "mean": -2.3, "tensor": [[-1.38, -0.28, -0.03], [-0.22, -2.57, 0.62], [-0.16, 1.03, -2.96]]}]}, "structure": {"cell": {"a": 15.082, "b": 6.828, "c": 10.26, "beta": 121.75}, "sites": [["Y", "8f", 0.0326, 0.2396, 0.4557], ["Y", "8f", 0.1339, 0.1417, 0.8328], ["V", "8f", 0.1856, 0.4038, 0.3102], ["O", "8f", 0.0202, 0.1036, 0.903], ["O", "8f", 0.078, 0.515, 0.1473], ["O", "8f", 0.1115, 0.191, 0.3084], ["O", "8f", 0.194, 0.1596, 0.6674], ["O", "8f", 0.2064, 0.4298, 0.9576]], "relaxed_in": "r²SCAN+U (U = 1 eV on V)", "starting_structure": "a calculated one from the Materials Project"}, "ground_state": {"method": "r²SCAN+U", "program": "dft", "energy_above_hull_meV_per_atom": 68, "magnetic_order": "ferromagnetic", "kind_of_order_is_decided_in_this_method": false}, "notes_on_the_results": {"notes": ["Where the gap without exact exchange is narrow or closed, as it is here, HSE06's electronic permittivity can be far off.", "The remaining notes are on the crystal's structure and ground state.", "The magnetic order is undecided, since the lowest states are too close to rank with confidence.", "The gap depends on the order: in r²SCAN+U and on the same k-points, another state, with opposed spins and no net moment, has a gap that is 0.10 eV wider."]}, "run_times": {"this_property": ["HSE06 single point (32 atoms, 24 k-points, spin-polarised): 11 min on 16 vCPUs (AMD EPYC).", "HSE06 DFPT permittivity and Born charges with their ground state (32 atoms, 24 k-points, spin-polarised): 2.2 h on 32 vCPUs (AMD EPYC).", "Together these used 73 vCPU-hours."]}}